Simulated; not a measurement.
{"formula": "Ga2TeSe4", "space_group": "I4/m", "property": "relaxed structure and formation energy", "method": {"name": "r²SCAN+rVV10", "program": "dft", "known_error": "On compounds with a large volume per atom in our tests, it missed measured formation enthalpies by 0.06 eV per atom and volumes by 1.7% on average. Its competing phases and elements may have used any of our builds. Put on one zero, their energies agreed within 0.13 meV per atom in nine of ten, but about one magnetic run in fifty ended in another state."}, "notes": ["A learned potential took the relaxation's first steps, and DFT finished it. No distortion of lower symmetry was looked for, except any that an order of spins or orbitals brings, so the crystal may be unstable against one.", "The values with spin–orbit coupling rest on a further run, with no atom moved. All the others leave it out.", "The hull is built from a list of measured and predicted phases of these elements, in the same method. Most of those were relaxed by a learned potential and then loosely by DFT, which in a few left the potential's cell as it was.", "The formation energy is relative to α-Ga, trigonal Te and trigonal Se.", "Our list of phases has no other structure of this formula, so none was compared.", "The gap in r²SCAN+rVV10 is typically 20 to 30% too narrow, by our tests."], "values": {"formation_energy_eV_per_atom": -0.509, "energy_above_hull_meV_per_atom": 0, "cohesive_energy_eV_per_atom": 3.28, "band_gap_eV": 1.73, "gap_is_direct": false, "least_direct_gap_eV": 2.05, "density_g_per_cm3": 5.36, "volume_Å3_per_atom": 25.78, "magnetic_order": "none", "formation_energy_with_spin_orbit_eV_per_atom": -0.509, "band_gap_with_spin_orbit_eV": 1.73, "least_direct_gap_with_spin_orbit_eV": 2.06, "dimensions_of_bonding": 3, "is_polar": false, "nearest_neighbours_Å": {"Ga–Se": 2.43, "Te–Se": 2.83}, "neighbours": {"Ga": "4 Se at 2.43 Å [GaSe₄ tetrahedron, angles 98 to 116°]", "Te": "4 Se at 2.83 Å [TeSe₄ square]", "Se": "2 Ga at 2.43 Å (82° apart) and 1 Te at 2.83 Å"}, "shortest_distances_of_other_pairs_Å": {"Ga–Ga": 3.2}, "lowest_mixture_of_other_formulas": [{"formula": "Ga2Se3", "space_group": "Cc", "share_of_atoms": 0.714, "formation_energy_eV_per_atom": -0.694, "structure_is_from": "the Materials Project"}, {"formula": "Te2Se", "space_group": "C2", "share_of_atoms": 0.143, "formation_energy_eV_per_atom": -0.019, "structure_is_from": "our own calculations"}, {"formula": "TeSe2", "space_group": "C2", "share_of_atoms": 0.143, "formation_energy_eV_per_atom": -0.014, "structure_is_from": "the Materials Project"}], "energy_above_that_mixture_meV_per_atom": -9}, "structure": {"cell": {"a": 7.509, "c": 6.402}, "sites": [["Ga", "4d", 0, 0.5, 0.25], ["Te", "2a", 0, 0, 0], ["Se", "8h", 0.1769, 0.3329, 0]], "relaxed_in": "r²SCAN+rVV10", "before_relaxation": {"source": "a calculated one, made by putting other elements into a structure from the Materials Project or the Crystallography Open Database and relaxing it with the learned potential PET-OMat", "space_group": "I4/m", "cell": {"a": 7.798, "c": 6.483}, "sites": [["Ga", "4d", 0, 0.5, 0.25], ["Te", "2a", 0, 0, 0], ["Se", "8h", 0.1626, 0.3264, 0]]}}, "notes_on_the_results": {"notes": ["Through its 4 Se, Ga shares edges with 2 Ga, and corners with 4 Te. Through its 4 Se, Te shares corners with 8 Ga.", "The relaxed crystal is itself among the listed phases, one from OQMD.", "No moments survive from a start with parallel spins.", "The band gap is indirect, from a point near k = (0, 0, 0.5) to a point near k = (0.27, 0.16, 0). The least direct gap lies at a point near k = (0, 0, 0.54). Here k is in the reciprocal axes of the conventional cell."]}, "run_times": {"relaxation_and_ground_state": ["r²SCAN+rVV10 single point, 3 runs (7 atoms): from 8 s (32 k-points) to 11 s (45 k-points, spin-polarised) on 4 vCPUs (AMD EPYC), summing to 29 s.", "r²SCAN+rVV10 relaxation (7 atoms, 45 k-points, 7 steps): 15 s on 4 vCPUs (AMD EPYC).", "r²SCAN+rVV10 single point with band energies, 3 runs (7 atoms, 45 k-points): from 11 s (bands at 45 k-points) to 12 s (bands at 56 k-points) on 4 vCPUs (AMD EPYC), summing to 34 s.", "r²SCAN+rVV10+SOC single point with band energies (7 atoms, 32 k-points, bands at 11 k-points): 11 s on 4 vCPUs (AMD EPYC).", "Together these used 5.9 vCPU-minutes."]}}